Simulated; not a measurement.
{"series": "A free film of a compound in the phase polar orthorhombic (Pca2₁) with (110) faces, 8 layers of cations thick, at its crystal's own lattice, with 3 × (H2O taken up) on each face of the cell", "what_changes": "the compound", "about": "These values are gathered from the members' own records, and the series may have further members that aren't given here. A pair of members is compared in the methods that have both. The methods disagree on it if two put it in opposite orders, each by more than any stated margin, and it's otherwise too close to tell if one is within that margin. Signs are counted likewise. A percentage is null where the mean size is within the margin. Agreement between methods doesn't show that they're right.", "quantities": [{"quantity": "the mean surface energy of its two faces, against free H2O at 0 K, in J/m²", "methods_and_checks": ["Single points, in VASP unless another code is named, on r²SCAN+rVV10 structures that the learned potential PET-MAD searched, at 0 K with static nuclei. One-shot HSE06 is HSE06's energy and levels on r²SCAN+rVV10's orbitals, without self-consistency. r²SCAN+rVV10's adsorption energies of water, with no vibrations, against 10 heats measured on oxides' powders: 39% off on average (our mark is 25%), and 10 are too large in size; the changes between them are 59% off (mark 50%), and 26 of 33 go the right way. This missed our marks. r²SCAN+rVV10's adsorption energies of water and ammonia, with no vibrations, against 6 from thermal desorption off single faces of TiO2 and MgO: 24% off on average (our mark is 25%), and 5 are too large in size; the changes between them are 40% off (mark 50%), and 6 of 6 go the right way. This met our marks. r²SCAN+rVV10's surface energies with water, against 7 measured on powders: 62% off on average (our mark is 25%), and 0 are too large in size; the changes between them are 92% off (mark 50%), and 13 of 17 go the right way. This missed our marks. A search with twice the effort, from another seed, found a lower form, by over 0.02 J/m², in 3 of 34 films with an ending or moved ions that keep their phase. The largest gain was 0.09 J/m², or 8% of their mean surface energy. The records give the forms so found, but a film with no such start may have missed as much."], "members": [{"member": "HfO2", "r²SCAN+rVV10": -0.319, "r²SCAN": -0.374, "PBEsol": -0.425, "LDA": -0.741, "one-shot HSE06": -0.27}, {"member": "ZrO2", "r²SCAN+rVV10": -0.319, "r²SCAN": -0.366, "PBEsol": -0.408, "LDA": -0.705, "one-shot HSE06": -0.266}, {"member": "Hf0.5Zr0.5O2", "r²SCAN+rVV10": -0.318, "r²SCAN": -0.369, "PBEsol": -0.414, "LDA": -0.722, "one-shot HSE06": -0.268}], "agreement": {"margin": 0.02, "all methods": {"on_each_member's_sign": {"agree": 3, "disagree": 0}, "on_each_pair's_order": {"agree": 0, "disagree": 0, "too_close_to_tell": 3}}, "r²SCAN against r²SCAN+rVV10": {"on_each_member's_sign": {"agree": 3, "disagree": 0}, "on_each_pair's_order": {"agree": 0, "disagree": 0, "too_close_to_tell": 3}, "mean_difference": -0.051, "mean_absolute_difference_as_percent_of_the_mean_size": 16.0, "mean_absolute_difference_in_changes_between_members_as_percent_of_their_mean_size": null}, "PBEsol against r²SCAN+rVV10": {"on_each_member's_sign": {"agree": 3, "disagree": 0}, "on_each_pair's_order": {"agree": 0, "disagree": 0, "too_close_to_tell": 3}, "mean_difference": -0.097, "mean_absolute_difference_as_percent_of_the_mean_size": 30.4, "mean_absolute_difference_in_changes_between_members_as_percent_of_their_mean_size": null}, "LDA against r²SCAN+rVV10": {"on_each_member's_sign": {"agree": 3, "disagree": 0}, "on_each_pair's_order": {"agree": 0, "disagree": 0, "too_close_to_tell": 3}, "mean_difference": -0.404, "mean_absolute_difference_as_percent_of_the_mean_size": 126.8, "mean_absolute_difference_in_changes_between_members_as_percent_of_their_mean_size": null}, "one-shot HSE06 against r²SCAN+rVV10": {"on_each_member's_sign": {"agree": 3, "disagree": 0}, "on_each_pair's_order": {"agree": 0, "disagree": 0, "too_close_to_tell": 3}, "mean_difference": 0.0507, "mean_absolute_difference_as_percent_of_the_mean_size": 15.9, "mean_absolute_difference_in_changes_between_members_as_percent_of_their_mean_size": null}}}, {"quantity": "the film's energy over the compound's usual crystal, against free H2O at 0 K, in meV per cation", "methods_and_checks": ["Single points, in VASP unless another code is named, on r²SCAN+rVV10 structures that the learned potential PET-MAD searched, at 0 K with static nuclei. One-shot HSE06 is HSE06's energy and levels on r²SCAN+rVV10's orbitals, without self-consistency. r²SCAN+rVV10's adsorption energies of water, with no vibrations, against 10 heats measured on oxides' powders: 39% off on average (our mark is 25%), and 10 are too large in size; the changes between them are 59% off (mark 50%), and 26 of 33 go the right way. This missed our marks. r²SCAN+rVV10's adsorption energies of water and ammonia, with no vibrations, against 6 from thermal desorption off single faces of TiO2 and MgO: 24% off on average (our mark is 25%), and 5 are too large in size; the changes between them are 40% off (mark 50%), and 6 of 6 go the right way. This met our marks. r²SCAN+rVV10's surface energies with water, against 7 measured on powders: 62% off on average (our mark is 25%), and 0 are too large in size; the changes between them are 92% off (mark 50%), and 13 of 17 go the right way. This missed our marks. A search with twice the effort, from another seed, found a lower form, by over 0.02 J/m², in 3 of 34 films with an ending or moved ions that keep their phase. The largest gain was 0.09 J/m², or 8% of their mean surface energy. The records give the forms so found, but a film with no such start may have missed as much."], "members": [{"member": "HfO2", "r²SCAN+rVV10": -46.1, "r²SCAN": -44.8, "PBEsol": -61.0, "LDA": -162.4, "one-shot HSE06": -4.9}, {"member": "ZrO2", "r²SCAN+rVV10": -57.8, "r²SCAN": -56.3, "PBEsol": -65.9, "LDA": -164.4, "one-shot HSE06": -14.7}, {"member": "Hf0.5Zr0.5O2", "r²SCAN+rVV10": -52.0, "r²SCAN": -50.6, "PBEsol": -63.0, "LDA": -163.6, "one-shot HSE06": -10.1}], "agreement": {"margin": 3.0, "all methods": {"on_each_member's_sign": {"agree": 3, "disagree": 0}, "on_each_pair's_order": {"agree": 0, "disagree": 0, "too_close_to_tell": 3}}, "r²SCAN against r²SCAN+rVV10": {"on_each_member's_sign": {"agree": 3, "disagree": 0}, "on_each_pair's_order": {"agree": 3, "disagree": 0}, "mean_difference": 1.4, "mean_absolute_difference_as_percent_of_the_mean_size": 2.7, "mean_absolute_difference_in_changes_between_members_as_percent_of_their_mean_size": 1.7}, "PBEsol against r²SCAN+rVV10": {"on_each_member's_sign": {"agree": 3, "disagree": 0}, "on_each_pair's_order": {"agree": 1, "disagree": 0, "too_close_to_tell": 2}, "mean_difference": -11.3, "mean_absolute_difference_as_percent_of_the_mean_size": 21.8, "mean_absolute_difference_in_changes_between_members_as_percent_of_their_mean_size": 58.1}, "LDA against r²SCAN+rVV10": {"on_each_member's_sign": {"agree": 3, "disagree": 0}, "on_each_pair's_order": {"agree": 0, "disagree": 0, "too_close_to_tell": 3}, "mean_difference": -112.0, "mean_absolute_difference_as_percent_of_the_mean_size": 214.6, "mean_absolute_difference_in_changes_between_members_as_percent_of_their_mean_size": 82.9}, "one-shot HSE06 against r²SCAN+rVV10": {"on_each_member's_sign": {"agree": 3, "disagree": 0}, "on_each_pair's_order": {"agree": 3, "disagree": 0}, "mean_difference": 42.1, "mean_absolute_difference_as_percent_of_the_mean_size": 80.9, "mean_absolute_difference_in_changes_between_members_as_percent_of_their_mean_size": 16.2}}}, {"quantity": "the film's gap, in eV", "methods_and_checks": ["Single points, in VASP unless another code is named, on r²SCAN+rVV10 structures that the learned potential PET-MAD searched, at 0 K with static nuclei. One-shot HSE06 is HSE06's energy and levels on r²SCAN+rVV10's orbitals, without self-consistency. The crystals' ionisation energies in HSE06, one-shot or self-consistent, against 9 from photoemission on oxides and GaN: 7% off on average (our mark is 10%), and 3 are too large in size; the changes between them are 71% off (mark 50%), and 24 of 27 go the right way. This missed our marks. A search with twice the effort, from another seed, found a lower form, by over 0.02 J/m², in 3 of 34 films with an ending or moved ions that keep their phase. The largest gain was 0.09 J/m², or 8% of their mean surface energy. The records give the forms so found, but a film with no such start may have missed as much. With hydrogen on the faces, the levels depend on which of several nearly tied arrangements is lowest. In 33 of our first 94 watered films with several forms, those within 0.1 eV of each other differed by over 0.5 eV in the vacuum's step, and by up to 1.9 eV, or 30% of an ionisation energy. One-shot gaps are wider than self-consistent ones by 10% in TiO2, 32% in CeO2, and within 5% of them in our other compounds that had both."], "members": [{"member": "HfO2", "r²SCAN+rVV10": 5.07, "one-shot HSE06": 5.89}, {"member": "ZrO2", "r²SCAN+rVV10": 4.53, "one-shot HSE06": 5.75}, {"member": "Hf0.5Zr0.5O2", "r²SCAN+rVV10": 4.72, "one-shot HSE06": 5.96}], "agreement": {"margin": 0.05, "one-shot HSE06 against r²SCAN+rVV10": {"on_each_member's_sign": {"agree": 3, "disagree": 0}, "on_each_pair's_order": {"agree": 2, "disagree": 1}, "mean_difference": 1.09, "mean_absolute_difference_as_percent_of_the_mean_size": 22.9, "mean_absolute_difference_in_changes_between_members_as_percent_of_their_mean_size": 77.8}}}, {"quantity": "the crystal's ionisation energy through the film's faces, as their mean, in eV", "methods_and_checks": ["Single points, in VASP unless another code is named, on r²SCAN+rVV10 structures that the learned potential PET-MAD searched, at 0 K with static nuclei. One-shot HSE06 is HSE06's energy and levels on r²SCAN+rVV10's orbitals, without self-consistency. The crystals' ionisation energies in HSE06, one-shot or self-consistent, against 9 from photoemission on oxides and GaN: 7% off on average (our mark is 10%), and 3 are too large in size; the changes between them are 71% off (mark 50%), and 24 of 27 go the right way. This missed our marks. A search with twice the effort, from another seed, found a lower form, by over 0.02 J/m², in 3 of 34 films with an ending or moved ions that keep their phase. The largest gain was 0.09 J/m², or 8% of their mean surface energy. The records give the forms so found, but a film with no such start may have missed as much. With hydrogen on the faces, the levels depend on which of several nearly tied arrangements is lowest. In 33 of our first 94 watered films with several forms, those within 0.1 eV of each other differed by over 0.5 eV in the vacuum's step, and by up to 1.9 eV, or 30% of an ionisation energy. One-shot gaps are wider than self-consistent ones by 10% in TiO2, 32% in CeO2, and within 5% of them in our other compounds that had both."], "members": [{"member": "HfO2", "r²SCAN+rVV10": 5.8, "one-shot HSE06": 6.56}, {"member": "ZrO2", "r²SCAN+rVV10": 5.87, "one-shot HSE06": 6.62}, {"member": "Hf0.5Zr0.5O2", "r²SCAN+rVV10": 5.85, "one-shot HSE06": 6.6}], "agreement": {"margin": 0.05, "one-shot HSE06 against r²SCAN+rVV10": {"on_each_member's_sign": {"agree": 3, "disagree": 0}, "on_each_pair's_order": {"agree": 1, "disagree": 0, "too_close_to_tell": 2}, "mean_difference": 0.753, "mean_absolute_difference_as_percent_of_the_mean_size": 12.9, "mean_absolute_difference_in_changes_between_members_as_percent_of_their_mean_size": null}}}, {"quantity": "the energy of the change from the bare film, against free H2O at 0 K, in eV for each (H2O taken up)", "methods_and_checks": ["Single points, in VASP unless another code is named, on r²SCAN+rVV10 structures that the learned potential PET-MAD searched, at 0 K with static nuclei. One-shot HSE06 is HSE06's energy and levels on r²SCAN+rVV10's orbitals, without self-consistency. r²SCAN+rVV10's adsorption energies of water, with no vibrations, against 10 heats measured on oxides' powders: 39% off on average (our mark is 25%), and 10 are too large in size; the changes between them are 59% off (mark 50%), and 26 of 33 go the right way. This missed our marks. r²SCAN+rVV10's adsorption energies of water and ammonia, with no vibrations, against 6 from thermal desorption off single faces of TiO2 and MgO: 24% off on average (our mark is 25%), and 5 are too large in size; the changes between them are 40% off (mark 50%), and 6 of 6 go the right way. This met our marks. r²SCAN+rVV10's surface energies with water, against 7 measured on powders: 62% off on average (our mark is 25%), and 0 are too large in size; the changes between them are 92% off (mark 50%), and 13 of 17 go the right way. This missed our marks. A search with twice the effort, from another seed, found a lower form, by over 0.02 J/m², in 3 of 34 films with an ending or moved ions that keep their phase. The largest gain was 0.09 J/m², or 8% of their mean surface energy. The records give the forms so found, but a film with no such start may have missed as much."], "members": [{"member": "HfO2", "r²SCAN+rVV10": -1.816, "r²SCAN": -1.667, "PBEsol": -1.6, "LDA": -1.984, "one-shot HSE06": -1.474}, {"member": "ZrO2", "r²SCAN+rVV10": -1.705, "r²SCAN": -1.562, "PBEsol": -1.496, "LDA": -1.877, "one-shot HSE06": -1.39}, {"member": "Hf0.5Zr0.5O2", "r²SCAN+rVV10": -1.747, "r²SCAN": -1.602, "PBEsol": -1.535, "LDA": -1.92, "one-shot HSE06": -1.424}], "agreement": {"margin": 0.03, "all methods": {"on_each_member's_sign": {"agree": 3, "disagree": 0}, "on_each_pair's_order": {"agree": 3, "disagree": 0}}, "r²SCAN against r²SCAN+rVV10": {"on_each_member's_sign": {"agree": 3, "disagree": 0}, "on_each_pair's_order": {"agree": 3, "disagree": 0}, "mean_difference": 0.146, "mean_absolute_difference_as_percent_of_the_mean_size": 8.3, "mean_absolute_difference_in_changes_between_members_as_percent_of_their_mean_size": 5.4}, "PBEsol against r²SCAN+rVV10": {"on_each_member's_sign": {"agree": 3, "disagree": 0}, "on_each_pair's_order": {"agree": 3, "disagree": 0}, "mean_difference": 0.212, "mean_absolute_difference_as_percent_of_the_mean_size": 12.1, "mean_absolute_difference_in_changes_between_members_as_percent_of_their_mean_size": 6.3}, "LDA against r²SCAN+rVV10": {"on_each_member's_sign": {"agree": 3, "disagree": 0}, "on_each_pair's_order": {"agree": 3, "disagree": 0}, "mean_difference": -0.171, "mean_absolute_difference_as_percent_of_the_mean_size": 9.7, "mean_absolute_difference_in_changes_between_members_as_percent_of_their_mean_size": 4.5}, "one-shot HSE06 against r²SCAN+rVV10": {"on_each_member's_sign": {"agree": 3, "disagree": 0}, "on_each_pair's_order": {"agree": 3, "disagree": 0}, "mean_difference": 0.327, "mean_absolute_difference_as_percent_of_the_mean_size": 18.6, "mean_absolute_difference_in_changes_between_members_as_percent_of_their_mean_size": 24.3}}}, {"quantity": "the mean surface stress, in N/m", "methods_and_checks": ["Single points, in VASP unless another code is named, on r²SCAN+rVV10 structures that the learned potential PET-MAD searched, at 0 K with static nuclei. One-shot HSE06 is HSE06's energy and levels on r²SCAN+rVV10's orbitals, without self-consistency. It hasn't been checked against measurements. A search with twice the effort, from another seed, found a lower form, by over 0.02 J/m², in 3 of 34 films with an ending or moved ions that keep their phase. The largest gain was 0.09 J/m², or 8% of their mean surface energy. The records give the forms so found, but a film with no such start may have missed as much."], "members": [{"member": "HfO2", "r²SCAN+rVV10": -0.72}, {"member": "ZrO2", "r²SCAN+rVV10": -0.42}, {"member": "Hf0.5Zr0.5O2", "r²SCAN+rVV10": -0.63}]}, {"quantity": "the polar shift in the film's middle, as a percentage of the crystal's", "methods_and_checks": ["Single points, in VASP unless another code is named, on r²SCAN+rVV10 structures that the learned potential PET-MAD searched, at 0 K with static nuclei. One-shot HSE06 is HSE06's energy and levels on r²SCAN+rVV10's orbitals, without self-consistency. It hasn't been checked against measurements. A search with twice the effort, from another seed, found a lower form, by over 0.02 J/m², in 3 of 34 films with an ending or moved ions that keep their phase. The largest gain was 0.09 J/m², or 8% of their mean surface energy. The records give the forms so found, but a film with no such start may have missed as much. With hydrogen on the faces, the levels depend on which of several nearly tied arrangements is lowest. In 33 of our first 94 watered films with several forms, those within 0.1 eV of each other differed by over 0.5 eV in the vacuum's step, and by up to 1.9 eV, or 30% of an ionisation energy."], "members": [{"member": "HfO2", "r²SCAN+rVV10": 97.0}, {"member": "ZrO2", "r²SCAN+rVV10": 96.0}, {"member": "Hf0.5Zr0.5O2", "r²SCAN+rVV10": 96.0}]}]}